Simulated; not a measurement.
{"material": "amorphous SiO₂/largely crystalline HfO₂ with an oxide layer of Cs, at 3.6×10¹⁴ cations/cm²", "family": "thinner and thicker dipole layers between amorphous silica and largely crystalline hafnia", "design": {"dopant": "Cs", "codopant": null, "share": 50, "cations": 4}, "added_cations_1e14_per_cm2": {"Cs": 3.63}, "method": "Learned potentials made this structure. NEP89 quenched the two films, and PET-MAD relaxed them, and then, with every mass set to 25 u, melted the middle of the stack at 5000 K, held it at 3200 K for 4.5 ps, cooled it to 1400 K in 9 ps and then to 100 K, and relaxed it. r²SCAN at 500 eV (PAW, Γ point, dipole correction) then relaxed it for up to 12 steps, towards 0.12 eV/Å. Atoms tagged 0 stayed where the potentials put them, and those tagged 2 moved as one body. The undoped stacks' and crystalline oxides' values were calculated beforehand in the DFT code, with the same PAW files. A threshold shift is the vacuum step of a blank, which is the same stack with a layer of HfO₂, less this stack's. The blank's layer has as many cations as this one. What HSE06 adds to the blank is taken from a blank with eight. No cell was tested for whether bonds still join the silica to the hafnia.", "check_against_measurements": "At this dose the method failed its check. With La, Al and Y, mean shifts from the blank were 0.165 V off, where predicting no shift gives 0.166, though the three came out in the measured order. From the stack with no layer, which wasn't the check's zero, they were 0.05 V off. The measured values were interpolated or scaled from other doses, and the other elements and quantities are unchecked at this one. No measured shift was compared for Cs.", "limits": "There is no silicon channel, gate metal or fixed charge, and the layer was put at the interface by hand. The potentials have no explicit long-range electrostatics. PET-MAD's energies favour large dipoles more than r²SCAN's do, so it probably exaggerates differences between layers. The slab's free faces can set its gap. The melt's height is fixed by an assumed volume for each oxide, which the added thickness mostly repeats.", "note": "This is one small glass. Its step scatters from glass to glass by 0.6 to 1.2 V, depending on the layer, so only the mean of many is a prediction. A state's shares are as the DFT code divides it among the atoms, and another division would give other shares.", "zero_of_the_shifts": "The blank only adds HfO₂ to HfO₂, which should shift nothing, yet its vacuum step lies 0.21 ± 0.05 V from that of the stack with no layer, for an unknown cause. So the zero of these shifts is unsure by about that much, and those from the blank were mostly more negative than the measured ones.", "threshold_shift_of_all_cells_V": {"mean": -1.535, "standard_error": 0.116, "cells": 126, "mean_from_the_stack_with_no_layer": -1.317}, "r2SCAN": {"vacuum_step_hafnia_less_silica_eV": -1.071, "slab_gap_eV": 3.612, "highest_filled_state_shares": {"O": 0.94, "Si": 0.05, "Hf": 0.0, "Cs": 0.02}, "lowest_empty_state_shares": {"O": 0.4, "Si": 0.0, "Hf": 0.6, "Cs": 0.0}, "threshold_shift_V": -0.525, "largest_force_left_eV_per_angstrom": 0.07, "dopants": {"Cs": {"effective_coordination_number": 6.58, "oxygen_bond_angstrom": 3.077, "share_of_its_oxygens_on_Si": 0.7, "share_of_its_oxygens_on_Hf": 0.41}}, "Si_O_Si_bridges": 46, "oxygens_on_one_Si": 5, "O_O_bonds": 0}, "structure_from_the_learned_potentials": {"cell_angstrom": [10.5, 10.5, 28.0], "elements": "O O Si O O O O O O Si Si O Si Si Si O O O Si O O O Si O O O Si Si O O Si O O O Si O Si O O Si O O O O O Si O Si O Si Si O O Si Si Si O O O O O Si O O O O Si Si O O O O Hf O O Hf Hf O O Hf O O O Hf O O O O O O O O O Hf O O O Hf Hf O O Hf O Hf O O Hf O Hf O Hf O O O Hf O Hf Hf O O O O O Hf Hf O Hf Hf Hf Hf O O O O O O Hf O O O O Hf O O Cs Cs O Cs Cs O", "tags": "011110111000001011111011111000010110111000100010011000110110111011010101211221211111222112112222112221111222212121111222221121121111112211222222111111", "positions_angstrom": [[4.499, 5.243, 7.883], [1.985, 2.749, 9.595], [5.285, 5.114, 13.87], [8.639, 7.768, 15.409], [3.784, 7.99, 11.278], [5.368, 9.921, 7.713], [6.68, 5.978, 14.183], [10.036, 0.1, 9.607], [10.436, 5.709, 13.452], [0.792, 3.009, 8.534], [7.914, 2.068, 6.259], [8.447, 5.785, 8.393], [2.76, 0.124, 5.519], [0.438, 2.083, 5.749], [9.084, 6.694, 9.629], [2.792, 8.955, 5.106], [10.138, 5.97, 10.684], [9.865, 8.016, 9.096], [0.672, 5.622, 11.968], [7.854, 7.234, 10.592], [1.387, 8.927, 10.615], [0.823, 3.657, 5.364], [3.637, 6.404, 11.535], [6.228, 1.105, 9.652], [6.945, 9.745, 11.299], [8.398, 1.464, 11.188], [1.79, 2.764, 11.217], [3.788, 9.513, 7.907], [1.086, 4.467, 7.815], [6.609, 2.054, 5.254], [2.963, 7.455, 5.936], [5.205, 6.046, 10.625], [4.731, 3.863, 5.629], [5.83, 1.666, 11.965], [4.475, 5.051, 9.567], [4.02, 1.155, 5.101], [4.829, 2.951, 11.611], [9.453, 8.976, 11.557], [4.19, 6.045, 13.123], [8.201, 5.135, 6.936], [9.337, 1.757, 5.506], [6.716, 5.608, 6.367], [0.61, 1.609, 11.492], [8.079, 3.522, 6.964], [2.84, 0.066, 7.138], [6.01, 0.874, 8.129], [4.987, 3.53, 10.088], [5.057, 2.26, 5.787], [9.622, 5.495, 6.166], [9.856, 1.471, 10.434], [6.883, 0.824, 11.059], [3.342, 8.028, 7.414], [1.396, 0.926, 5.059], [5.08, 5.308, 6.354], [2.976, 9.339, 10.939], [7.189, 7.494, 14.655], [7.493, 1.018, 7.45], [3.056, 10.379, 12.105], [5.466, 3.938, 12.73], [1.676, 6.366, 5.953], [3.019, 5.342, 10.287], [7.892, 8.476, 11.668], [9.922, 2.77, 9.433], [4.261, 6.503, 5.556], [3.527, 9.787, 9.466], [1.98, 6.507, 12.173], [0.707, 5.04, 6.303], [10.384, 9.123, 10.188], [0.707, 1.94, 7.331], [3.254, 2.645, 11.911], [5.08, 1.998, 7.4], [7.465, 8.146, 13.167], [8.975, 4.666, 21.402], [5.375, 10.388, 18.979], [7.604, 7.853, 18.009], [3.724, 2.079, 22.508], [7.224, 2.08, 22.51], [3.684, 5.232, 17.315], [5.473, 6.028, 22.883], [1.914, 8.741, 17.439], [1.92, 10.124, 19.261], [5.557, 7.44, 19.143], [9.003, 5.243, 19.272], [7.178, 6.076, 18.824], [0.22, 8.802, 21.126], [8.976, 3.224, 22.932], [3.723, 8.802, 21.123], [3.87, 8.027, 17.459], [6.506, 2.412, 17.658], [3.728, 6.08, 20.924], [7.002, 5.218, 17.084], [1.621, 7.622, 15.748], [7.218, 8.8, 21.125], [8.968, 9.914, 21.409], [7.222, 6.082, 20.924], [8.969, 0.78, 22.882], [1.937, 4.814, 19.233], [0.313, 6.112, 18.83], [5.471, 9.918, 21.412], [7.228, 3.552, 21.116], [1.973, 3.221, 22.926], [0.098, 0.803, 18.774], [1.58, 2.111, 18.327], [5.42, 4.014, 17.175], [0.432, 5.184, 17.0], [0.224, 6.082, 20.923], [5.476, 4.668, 21.401], [5.472, 0.783, 22.889], [0.22, 7.325, 22.512], [8.964, 10.048, 19.26], [3.722, 7.326, 22.512], [3.142, 10.388, 16.981], [8.968, 8.47, 22.937], [5.463, 4.862, 19.236], [1.061, 5.839, 15.154], [2.002, 7.377, 18.997], [8.983, 8.923, 17.047], [0.222, 2.078, 22.506], [1.971, 6.026, 22.879], [3.726, 3.55, 21.114], [1.972, 0.779, 22.879], [0.22, 0.831, 20.923], [0.173, 10.183, 17.036], [7.381, 1.017, 18.701], [7.218, 7.326, 22.513], [10.358, 7.792, 17.909], [2.2, 3.834, 17.38], [1.971, 9.913, 21.407], [5.767, 8.769, 17.583], [3.801, 6.473, 18.86], [6.081, 8.227, 15.592], [5.075, 4.238, 15.205], [9.099, 2.038, 18.479], [7.352, 10.25, 17.106], [3.73, 0.831, 20.925], [1.972, 8.469, 22.935], [3.457, 0.916, 18.577], [0.993, 4.045, 11.777], [7.219, 0.832, 20.926], [0.224, 3.551, 21.112], [5.469, 8.473, 22.941], [1.976, 4.665, 21.401], [8.972, 6.028, 22.881], [5.474, 3.226, 22.927], [8.01, 4.365, 11.774], [0.84, 9.828, 13.766], [2.04, 4.172, 15.381], [8.809, 3.305, 15.883], [4.649, 0.426, 14.42], [3.875, 2.631, 17.581]]}, "structure_after_r2SCAN": {"cell_angstrom": [10.5, 10.5, 28.0], "elements": "O O Si O O O O O O Si Si O Si Si Si O O O Si O O O Si O O O Si Si O O Si O O O Si O Si O O Si O O O O O Si O Si O Si Si O O Si Si Si O O O O O Si O O O O Si Si O O O O Hf O O Hf Hf O O Hf O O O Hf O O O O O O O O O Hf O O O Hf Hf O O Hf O Hf O O Hf O Hf O Hf O O O Hf O Hf Hf O O O O O Hf Hf O Hf Hf Hf Hf O O O O O O Hf O O O O Hf O O Cs Cs O Cs Cs O", "tags": "011110111000001011111011111000010110111000100010011000110110111011010101211221211111222112112222112221111222212121111222221121121111112211222222111111", "positions_angstrom": [[4.499, 5.243, 7.883], [1.955, 2.675, 9.596], [5.053, 5.005, 13.698], [8.255, 7.652, 15.178], [3.6, 7.986, 11.287], [5.368, 9.921, 7.713], [6.445, 5.832, 14.011], [9.876, 0.152, 9.589], [10.076, 5.636, 13.186], [0.792, 3.009, 8.534], [7.914, 2.068, 6.259], [8.447, 5.785, 8.393], [2.76, 0.124, 5.519], [0.438, 2.083, 5.749], [9.03, 6.782, 9.527], [2.792, 8.955, 5.106], [10.063, 6.005, 10.514], [9.784, 8.108, 8.995], [0.487, 5.599, 11.813], [7.742, 7.291, 10.412], [1.277, 8.999, 10.524], [0.823, 3.657, 5.364], [3.436, 6.396, 11.471], [6.24, 1.249, 9.617], [6.866, 9.778, 11.162], [8.313, 1.516, 11.23], [1.688, 2.731, 11.207], [3.788, 9.513, 7.907], [1.086, 4.467, 7.815], [6.609, 2.054, 5.254], [2.963, 7.455, 5.936], [5.066, 6.046, 10.592], [4.731, 3.863, 5.629], [5.67, 1.599, 11.915], [4.35, 5.054, 9.536], [4.02, 1.155, 5.101], [4.685, 2.892, 11.532], [9.329, 8.946, 11.5], [3.942, 5.937, 13.01], [8.201, 5.135, 6.936], [9.337, 1.757, 5.506], [6.716, 5.608, 6.367], [0.499, 1.6, 11.493], [8.079, 3.522, 6.964], [2.84, 0.066, 7.138], [6.01, 0.874, 8.129], [4.79, 3.503, 10.02], [5.057, 2.26, 5.787], [9.622, 5.495, 6.166], [9.754, 1.518, 10.429], [6.808, 0.861, 11.033], [3.342, 8.028, 7.414], [1.396, 0.926, 5.059], [5.08, 5.308, 6.354], [2.864, 9.362, 10.896], [6.838, 7.38, 14.416], [7.493, 1.018, 7.45], [2.93, 10.432, 12.028], [5.398, 3.903, 12.554], [1.676, 6.366, 5.953], [2.867, 5.391, 10.179], [7.748, 8.471, 11.537], [9.889, 2.798, 9.411], [4.261, 6.503, 5.556], [3.518, 9.779, 9.459], [1.766, 6.491, 12.119], [0.707, 5.04, 6.303], [10.264, 9.176, 10.137], [0.707, 1.94, 7.331], [3.13, 2.649, 11.936], [5.08, 1.998, 7.4], [7.15, 8.045, 12.943], [8.423, 4.467, 21.039], [4.842, 10.193, 18.65], [7.09, 7.676, 17.705], [3.172, 1.88, 22.145], [6.672, 1.881, 22.147], [3.148, 5.049, 16.949], [4.921, 5.83, 22.52], [1.399, 8.566, 17.145], [1.38, 9.949, 18.917], [5.027, 7.235, 18.8], [8.476, 5.052, 18.921], [6.664, 5.9, 18.48], [-0.332, 8.604, 20.763], [8.424, 3.025, 22.569], [3.171, 8.603, 20.76], [3.354, 7.847, 17.132], [5.963, 2.186, 17.264], [3.176, 5.881, 20.561], [6.504, 5.007, 16.774], [1.169, 7.484, 15.459], [6.666, 8.602, 20.762], [8.416, 9.716, 21.046], [6.67, 5.883, 20.561], [8.417, 0.581, 22.519], [1.396, 4.615, 18.877], [-0.216, 5.916, 18.471], [4.919, 9.719, 21.049], [6.676, 3.353, 20.753], [1.421, 3.022, 22.563], [-0.433, 0.664, 18.429], [1.052, 1.924, 17.971], [4.906, 3.823, 16.9], [-0.058, 5.028, 16.63], [-0.328, 5.884, 20.56], [4.924, 4.469, 21.038], [4.92, 0.584, 22.526], [-0.332, 7.126, 22.149], [8.432, 9.869, 18.894], [3.17, 7.127, 22.149], [2.623, 10.22, 16.646], [8.416, 8.271, 22.574], [4.925, 4.666, 18.89], [0.692, 5.691, 14.852], [1.484, 7.178, 18.674], [8.488, 8.798, 16.811], [-0.33, 1.88, 22.143], [1.419, 5.827, 22.516], [3.174, 3.351, 20.751], [1.42, 0.581, 22.516], [-0.332, 0.632, 20.56], [-0.333, 10.041, 16.712], [6.84, 0.84, 18.347], [6.666, 7.127, 22.15], [9.862, 7.638, 17.627], [1.68, 3.635, 17.024], [1.419, 9.714, 21.044], [5.25, 8.577, 17.263], [3.268, 6.279, 18.504], [5.648, 8.057, 15.282], [4.686, 4.06, 14.935], [8.55, 1.859, 18.103], [6.813, 10.077, 16.772], [3.178, 0.632, 20.562], [1.42, 8.27, 22.572], [2.924, 0.733, 18.242], [0.873, 4.041, 11.638], [6.667, 0.633, 20.563], [-0.328, 3.352, 20.749], [4.917, 8.274, 22.578], [1.424, 4.466, 21.038], [8.42, 5.829, 22.518], [4.922, 3.027, 22.564], [7.737, 4.464, 11.328], [0.698, 9.908, 13.699], [1.554, 3.935, 15.034], [8.248, 3.174, 15.434], [4.452, 0.42, 14.348], [3.354, 2.452, 17.28]]}, "run_times": ["melt and quench of 2 cells with the learned potential PET-MAD, 64 runs (150 atoms): 2,106 to 4,467 s each on 4 vCPUs (AMD EPYC, Intel Xeon).", "r²SCAN relaxation, 127 runs (150 atoms): 109 to 1,030 s each on 16 vCPUs (AMD EPYC, Intel Xeon).", "HSE06 single point, 4 runs (150 atoms): 405 to 669 s each on 16 vCPUs (AMD EPYC, Intel Xeon)."]}